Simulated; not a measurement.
{"formula": "Ca5Si2O8(CO3)", "space_group": "P2_1/c", "property": "refractive index and optical absorption", "method": {"name": "r²SCAN by independent particles, moved to HSE06's gap, without excitons, local fields, phonons or spin–orbit coupling", "program": "dft", "known_error": "In our tests on 54 crystals with direct gaps over 1.2 eV, it missed the refractive index measured below the gap by 3% on average, while Abbe numbers were about a quarter too high, and absorption near the edge was often only half the measured."}, "notes": ["The onsets share the error of HSE06's gap. In our tests on 19 crystals other than halides to which it gave over 6 eV, HSE06 missed the measured gap, mostly an edge of absorption, by 0.65 eV on average, and was usually too narrow.", "The remaining notes are on the crystal's structure and ground state.", "The gap in r²SCAN is typically 20 to 30% too narrow, by our tests."], "values": {"refractive_index_at_long_wavelengths": 1.68, "electronic_permittivity": 2.81, "refractive_index_at_589_nm": 1.69, "refractive_index_at_589_nm_by_polarisation": {"along b": 1.67, "at 12° from c": 1.7, "at 23° from a": 1.71}, "birefringence_at_long_wavelengths": 0.04, "birefringence_at_589_nm": 0.042, "abbe_number": 61, "onset_of_direct_absorption_at_1_per_μm_eV": 6.88, "onset_above_band_gap_eV": 0.49, "onset_of_direct_absorption_at_10_per_μm_eV": 7.72, "direct_absorption_at_589_nm_per_μm": 0, "efficiency_of_an_ideal_solar_cell_0.5_μm_thick_by_direct_absorption_percent": 0.0}, "measured": ["Measured: refractive index 1.672 (paraspurrite, at 589 nm).", "Measured: refractive index 1.674 (spurrite, single crystal, at 589 nm).", "Measured: size of the birefringence 0.039 (spurrite, single crystal, at 589 nm).", "Measured: size of the birefringence 0.04 (spurrite, at 589 nm)."], "structure": {"cell": {"a": 14.145, "b": 6.687, "c": 10.456, "beta": 101.35}, "sites": [["Ca", "4e", 0.0445, 0.0608, 0.2602], ["Ca", "4e", 0.111, 0.7418, 0.0323], ["Ca", "4e", 0.3262, 0.0082, 0.1333], ["Ca", "4e", 0.3308, 0.0086, 0.5458], ["Ca", "4e", 0.4264, 0.6599, 0.3595], ["Si", "4e", 0.1044, 0.2497, 0.0266], ["Si", "4e", 0.4434, 0.223, 0.3666], ["C", "4e", 0.2196, 0.6994, 0.3114], ["O", "4e", 0.0305, 0.1617, 0.8991], ["O", "4e", 0.0337, 0.1523, 0.6162], ["O", "4e", 0.1288, 0.7181, 0.2924], ["O", "4e", 0.1653, 0.0686, 0.1095], ["O", "4e", 0.17, 0.0766, 0.4769], ["O", "4e", 0.2638, 0.6974, 0.2141], ["O", "4e", 0.2703, 0.688, 0.4289], ["O", "4e", 0.3887, 0.1667, 0.7349], ["O", "4e", 0.4031, 0.505, 0.8607], ["O", "4e", 0.418, 0.1641, 0.9948], ["O", "4e", 0.4406, 0.7415, 0.1265]], "relaxed_in": "r²SCAN", "starting_structure": "a measured one from the Crystallography Open Database"}, "ground_state": {"method": "r²SCAN", "program": "dft", "energy_above_hull_meV_per_atom": 0, "magnetic_order": "none"}, "notes_on_the_results": {"notes": ["Every transition is moved up by 1.07 eV, which makes the least direct gap 6.42 eV, as in HSE06. The band gap in HSE06 is 6.39 eV, and without phonons nothing is absorbed between the two.", "The transition across r²SCAN's least direct gap, at Γ, is weak: its Kane energy 2|p|²/m is 0.04 eV, as a mean over polarisations. That is summed over the 2 transitions within about 0.03 eV of the lowest. The first transition at that point whose mean Kane energy is 1 eV or more lies 1.06 eV higher.", "Direct absorption that is under 1 per μm, but can still matter in a thick piece, begins at the least direct gap of 6.42 eV.", "Some polarisation reaches 1 per μm at 6.84 eV, and at 6.93 eV all of them do, a spread of 0.09 eV. The first polarisation lies at 5° from c and the last along b, 90° apart.", "Up to 13 eV, the mean ε₂, smoothed, has peaks of 4.0 at 9.1 eV and 3.7 at 10.3 eV."]}, "run_times": {"this_property": ["HSE06 single point with band energies (76 atoms, 9 k-points, bands at 7 k-points): 1.8 min on 32 vCPUs (AMD EPYC).", "r²SCAN single point with independent-particle optics, 2 runs (76 atoms, 18 k-points): 69 s (1 k-point for the optics, 236 empty bands) and 35 min (313 empty bands) on 16 vCPUs (AMD EPYC).", "Together these used 11 vCPU-hours."]}}